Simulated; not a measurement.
{"series": "A molecule breaks one of a surface atom's bonds (the etchant: F₂; the proton's relay: none; the surface: Si(100)-(2×1), with one H on each dimer atom; the site: 1; the atom's end groups: H; the atom's bonds to the solid: 3; the reacting element: C; the kind of bond: one to the solid)", "what_changes": "the bond", "about": "These values are gathered from the members' own records, and the series may have further members that aren't given here. A pair of members is compared in the methods that have both. The methods disagree on it if two put it in opposite orders, each by more than any stated margin, and it's otherwise too close to tell if one is within that margin. Signs are counted likewise. A percentage is null where the mean size is within the margin. Agreement between methods doesn't show that they're right.", "quantities": [{"quantity": "the reaction energy, in eV", "methods_and_checks": ["Plane-wave PAW DFT on slabs in VASP 6.6.1, with no zero-point terms. A learned potential proposed the structures, r²SCAN+rVV10 converged them, and any other method is a single point on those. Where 17 saddles from the same search were set against experiments, mostly for small molecules on silicon and metals, r²SCAN+rVV10's energy from the gas was off by 0.38 eV on average (70% of their mean size), and too low in 16. Against seven measured activation energies of eliminations from silanes, halodisilanes and germanes in the gas, r²SCAN+rVV10 with zero-point terms was off by 0.18 eV on average (8%), and missed our mark on the changes between like reactions (0.28 eV off, or about 100% of their mean size). On those molecules ωB97M-V (7%) and CCSD(T) (5%) met our marks. The highest step of one atom's removal didn't predict the measured activation energies of eight whole etches of Si and SiO₂, and missed our mark. Three of those, all by halogens or their atoms, had a stage for which no path to a stable product was found, and the other five were off by 0.8 eV on average (about 80%). These checks, and any counts of repeated searches, are from calculations in our DFT code, another code. The quickest 26 of 28 steps that were searched afresh in both codes had the same sort of outcome, though in one a search found only a part of the path. Their r²SCAN+rVV10 barriers and other energies differed by a mean 0.018 eV (under 2%), and by at most 0.05 eV but for two reaction energies (0.13 and 0.28 eV), whose searches probably found different products. The other 2 weren't compared. RPBE has no dispersion term, so can put a state that dispersion binds, as it does a large adsorbed molecule, far too high. The methods' agreement is therefore also counted without it."], "members": [{"member": "to *Si (a back bond)", "note": "Its own record lists a doubt. A search for the etchant's first reaction there has a record of its own. It's to the lowest product found. The first search's product gives -4.95 eV in r²SCAN+rVV10.", "r²SCAN+rVV10": -5.2, "HSE06-D3(BJ)": -5.02, "rev-vdW-DF2": -4.92, "RPBE": -4.32}, {"member": "to *SiH (a dimer bond)", "note": "Its own record lists a doubt. A search for the etchant's first reaction there has a record of its own. It's to the lowest product found. The first search's product gives -6.34 eV in r²SCAN+rVV10.", "r²SCAN+rVV10": -6.45, "HSE06-D3(BJ)": -6.33, "rev-vdW-DF2": -6.16, "RPBE": -5.65}], "agreement": {"margin": 0.03, "all methods but RPBE": {"on_each_member's_sign": {"agree": 2, "disagree": 0}, "on_each_pair's_order": {"agree": 1, "disagree": 0}}, "all methods": {"on_each_member's_sign": {"agree": 2, "disagree": 0}, "on_each_pair's_order": {"agree": 1, "disagree": 0}}, "HSE06-D3(BJ) against r²SCAN+rVV10": {"on_each_member's_sign": {"agree": 2, "disagree": 0}, "on_each_pair's_order": {"agree": 1, "disagree": 0}, "mean_difference": 0.15, "mean_absolute_difference_as_percent_of_the_mean_size": 2.6, "mean_absolute_difference_in_changes_between_members_as_percent_of_their_mean_size": 4.8}, "rev-vdW-DF2 against r²SCAN+rVV10": {"on_each_member's_sign": {"agree": 2, "disagree": 0}, "on_each_pair's_order": {"agree": 1, "disagree": 0}, "mean_difference": 0.285, "mean_absolute_difference_as_percent_of_the_mean_size": 4.9, "mean_absolute_difference_in_changes_between_members_as_percent_of_their_mean_size": 0.8}, "RPBE against r²SCAN+rVV10": {"on_each_member's_sign": {"agree": 2, "disagree": 0}, "on_each_pair's_order": {"agree": 1, "disagree": 0}, "mean_difference": 0.84, "mean_absolute_difference_as_percent_of_the_mean_size": 14.4, "mean_absolute_difference_in_changes_between_members_as_percent_of_their_mean_size": 6.4}}}]}